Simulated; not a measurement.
{"formula": "La2AgC", "space_group": "Cmcm", "property": "electric field gradients and quadrupole couplings", "method": {"name": "r²SCAN", "program": "dft", "known_error": "In our tests on 74 crystals, 83 quadrupole couplings of various elements lay typically 10% from the measured ones, and within 25% four times in five, though small ones can be far off."}, "notes": ["The gradients are for atoms at rest. Vzz is the tensor's principal value of largest size. A coupling is the size of eQVzz/h, for the isotope's tabulated quadrupole moment Q (Stone, IAEA, INDC(NDS)-0833, 2021). A site's number counts its element's sites in the structure's order."], "caution": "Some of these results are doubtful; see the notes after them.", "values": {"sites": {"La1": {"Vzz_1e21_V_per_m2": 12.6, "asymmetry": 0.36, "Vzz_axis": "along c", "isotope": "139La", "quadrupole_coupling_size_MHz": 63.0, "highest_NQR_line_MHz": 13.3}, "La2": {"Vzz_1e21_V_per_m2": -23.2, "asymmetry": 0.75, "Vzz_axis": "along c (towards a neighbouring C)", "isotope": "139La", "quadrupole_coupling_size_MHz": 116, "highest_NQR_line_MHz": 23.3}, "Ag": {"Vzz_1e21_V_per_m2": -11.2, "asymmetry": 0.66}, "C": {"Vzz_1e21_V_per_m2": 0.49, "asymmetry": 0.56}}}, "structure": {"cell": {"a": 3.688, "b": 19.12, "c": 5.478}, "sites": [["La", "4c", 0, 0.1, 0.25], ["La", "4c", 0, 0.2915, 0.25], ["Ag", "4c", 0, 0.462, 0.25], ["C", "4c", 0, 0.6943, 0.25]], "relaxed_in": "r²SCAN", "starting_structure": "a calculated one from the Open Quantum Materials Database"}, "ground_state": {"method": "r²SCAN", "program": "dft", "energy_above_hull_meV_per_atom": 45, "magnetic_order": "none"}, "notes_on_the_results": {"notes": ["At Ag and C, a coarser mesh of k-points may change the gradient by up to a quarter, or by 0.04 × 10²¹ V/m² where it is small."]}, "run_times": {"this_property": ["r²SCAN single point with electric field gradients, 2 runs (8 atoms): 12 s (960 k-points) and 20 s (2,250 k-points) on 16 vCPUs (AMD EPYC)."]}}